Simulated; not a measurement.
{"formula": "Ca2La3Sb3", "space_group": "P6_3/mcm", "property": "magnetic moments under pressure", "method": {"name": "r²SCAN+rVV10, from cells of slightly less and more volume with the shape and atoms relaxed, at 0 K", "program": "dft", "known_error": "In our tests of r²SCAN on three strongly magnetic metals, the net moment's fall with pressure was within 12% of the measured one in two of them, but three times too small in YFe₂, and in 29 crystals whose d ln m/d ln V was 1 or more, another meta-GGA found no magnetic order in half, and typically differed by a factor of two in the rest."}, "notes": ["The values leave out spin–orbit coupling.", "The remaining notes are on the crystal's structure and ground state.", "r²SCAN+rVV10 can give a metal moments that are too large, or that the real one lacks, and can choose the wrong order."], "structure": {"cell": {"a": 9.337, "c": 6.698}, "sites": [["Ca", "4d", "1/3", "2/3", 0], ["La", "6g", 0.2498, 0, 0.25], ["Sb", "6g", 0.6083, 0, 0.25]], "relaxed_in": "r²SCAN+rVV10", "starting_structure": "a calculated one from the Alexandria database"}, "values": {"log_moment_slope_with_log_volume": 0.44, "hydrostatic_bulk_modulus_GPa": 50.6}, "ground_state": {"method": "r²SCAN+rVV10", "program": "dft", "energy_above_hull_meV_per_atom": 58, "magnetic_order": "ferromagnetic"}, "notes_on_the_results": {"notes": ["With 2% less and more volume (steps of 0.02 in ln V), and the shape and atoms relaxed, in the same magnetic order, the pressure changes by +1.05 and −0.97 GPa, which is a bulk modulus of 50.6 GPa. Each 1% of volume changes a by 0.28% and c by 0.45%.", "The integral of the spin density's size, which is 0.24 μB per atom, changes by −0.88% when squeezed and by +0.89% when stretched, so d ln m/d ln V is 0.44. The net moment changes by −0.011 and +0.011 μB per formula unit."]}, "run_times": {"this_property": ["r²SCAN+rVV10 relaxation in a fixed cell, 5 runs (16 atoms, 216 k-points, spin-polarised): from 44 s to 75 s (both of those: 3 steps) on 16 vCPUs, summing to 4.9 min."]}}